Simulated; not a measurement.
{"formula": "LaZnIn2", "space_group": "Cmcm", "property": "optical response and colour of a metal", "method": {"name": "r²SCAN", "program": "dft", "known_error": "In our tests on 21 metals, its reflectance near 633 nm missed the measured one by 4 percentage points in the median, but by 19 to 28 in copper, TiN and AuAl₂, and in an earlier test by 38 in VN."}, "notes": ["The spectrum is that of independent particles, without local fields or spin–orbit coupling. The free electrons' damping isn't calculated, but taken as 0.1 eV. The transitions between bands are smeared by 0.1 eV, and their lifetimes, which would smooth peaks and dips, are left out.", "A reflectance is a flat surface's at normal incidence, and the colour is that of its mirror reflection in daylight. They and ε are means over polarisations. The film is free-standing and has that mean ε, and the sunlight is AM1.5G. The sphere is far smaller than the wavelength, and a value for a range is a mean over photon energy.", "r²SCAN misplaces the f levels of La, so the transitions from or to them are unreliable.", "The lowest plasmon is taken as the first energy at which ε₁ rises through zero with an ε₂ under 2, or under 5 if that zero is sharp. The strongest peak of energy loss can lie far higher. Over 8 eV ε₁ often grazes zero, so the plasmon can be many eV wide, and another zero could have counted. Its energy hasn't been tested against measurement."], "values": {"unscreened_plasma_energy_of_free_electrons_eV": 2.46, "least_unscreened_plasma_energy_over_polarisations_eV": 2.17, "polarisation_of_plasmon_and_onset": "along a", "lowest_plasmon_eV": 11.9, "interband_onset_eV": null, "reflectance_percent": {"450 nm": 61, "550 nm": 61, "633 nm": 59, "650 nm": 59}, "permittivity_at_633_nm": {"ε1": 0.26, "ε2": 28}, "interband_ε2": {"0.5 eV": 56, "0.75 eV": 43, "1 eV": 39, "1.25 eV": 38, "1.5 eV": 34, "2 eV": 28, "3 eV": 16, "5 eV": 6.2}, "colour_CIELAB": {"L*": 82, "a*": -1, "b*": 0, "C*": 1}, "sunlight_absorbed_by_an_opaque_piece_percent": 39, "daylight_through_a_10_nm_film_percent": 16, "width_of_hyperbolic_range_eV": 0.0, "absorption_of_a_small_sphere_in_water_um2_per_um3": {"400 to 700 nm": 12, "700 to 1350 nm": 3.9}, "mean_interband_ε2_from_800_to_2500_nm": 41}, "structure": {"cell": {"a": 4.696, "b": 17.526, "c": 9.706}, "sites": [["La", "4a", 0, 0, 0], ["La", "4c", 0, 0.1954, 0.25], ["Zn", "8f", 0, 0.3544, 0.5263], ["In", "4c", 0, 0.3978, 0.25], ["In", "4c", 0, 0.5566, 0.25], ["In", "8f", 0, 0.1929, 0.5948]], "relaxed_in": "r²SCAN", "starting_structure": "a calculated one from the Alexandria database"}, "ground_state": {"method": "r²SCAN", "program": "dft", "energy_above_hull_meV_per_atom": 28, "magnetic_order": "none"}, "notes_on_the_results": {"notes": ["The free electrons' plasma energy is 2.46 eV (2.7 along a, 2.2 along b and 2.5 along c). The plasmon is given for light polarised along a, where the crystal conducts best. That polarisation's ε₁ first rises through zero at 0.75 eV, but with an ε₂ of 43 that is too damped to count as a plasmon. The lowest zero that is sharp, or has little loss, is the plasmon at 11.90 eV.", "For light polarised along a, the ε₂ of the transitions between bands is already over 1 at 0.3 eV, the lowest energy that is looked at, so no onset is given. A clear window, in which it stays under 1 just above the plasmon, is looked for only where the plasmon lies under 5 eV.", "At 633 nm, by axis, ε is 0.83 + 24i along a, −7.1 + 31i along b and 7.0 + 29i along c. Depending on the polarisation, it reflects 56% along a, 65% along b and 57% along c, a contrast of 9 points.", "The absorption of a small sphere of it in water has no strong, clear peak between 0.5 and 5 eV, but rises to 80 μm² per μm³ by 5 eV. The sphere's plasmon needs ε₁ near −3.5 and a small ε₂.", "From 0.3 eV, the lowest energy that is looked at, to 0.74 eV, ε₁ is negative for one polarisation and positive for another, and that is the widest of several such stretches. But to count as hyperbolic it has to be larger in size than ε₂ in both, and no such range is 0.05 eV wide. Within that stretch it comes nearest at 0.48 eV, where ε is −16 + 77i along a, 19 + 49i along b and 17 + 63i along c."]}, "run_times": {"this_property": ["r²SCAN single point with independent-particle optics (16 atoms, 160 k-points, 80-point k-mesh for the optics, 259 bands, k·p interpolation between the k-points): 71 s on 16 vCPUs (AMD EPYC)."]}}